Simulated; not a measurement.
{"formula": "LaYRuPd", "space_group": "F-43m", "property": "Mössbauer parameters", "of": {"nucleus": "99Ru"}, "method": {"name": "r²SCAN", "program": "dft", "known_error": "In our tests its isomer shifts missed 11 measured ones by 0.06 mm/s on average, of a range of 1.9."}, "notes": ["The parameters are for atoms at rest. Velocities are for the γ ray of 89.4 keV.", "The isomer shift is against Ru metal, from the density at the nucleus by a straight line that is fitted to the measured shifts of 11 sites. Four of those are complex ions, which we calculated in salts of our own choice."], "structure": {"cell": {"a": 7.052}, "sites": [["La", "4a", 0, 0, 0], ["Y", "4b", 0.5, 0.5, 0.5], ["Ru", "4c", 0.25, 0.25, 0.25], ["Pd", "4d", 0.75, 0.75, 0.75]], "relaxed_in": "r²SCAN", "starting_structure": "a calculated one from the Alexandria database"}, "values": {"sites": {"Ru": {"isomer_shift_mm_per_s": 0.05, "quadrupole_coupling_mm_per_s": 0}}}, "ground_state": {"method": "r²SCAN", "program": "dft", "energy_above_hull_meV_per_atom": 115, "magnetic_order": "none"}, "notes_on_the_results": {"notes": ["By Löwdin's projections, Ru's d orbitals hold 7.57 electrons. These counts move charge from anions to cations, so they compare only between sites with like neighbours, and to about 0.03 electron."]}, "run_times": {"this_property": ["r²SCAN single point with electric field gradients, 2 runs (4 atoms): 23 s (17×17×17 k-mesh) and 62 s (23×23×23 k-mesh) on 4 vCPUs (Intel Xeon).", "r²SCAN single point (4 atoms, 13×13×13 k-mesh): 20 s on 4 vCPUs (Intel Xeon).", "Together these used 7.0 vCPU-minutes."]}}